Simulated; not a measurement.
{"formula": "Rb6Si10O23", "space_group": "Amm2", "property": "surface energy and band edges", "of": {"face": "(0 1 0)", "terminations": ["half a plane of O, with Rb2O2 at 0.73 Å beneath it as cut", "half a plane of O, with Rb2Si2O3 at 1.25 Å beneath it as cut"]}, "method": {"name": "r²SCAN on a slab", "program": "dft"}, "notes": ["The cut leaves half of one plane on each side, and a face that ends in a whole plane can have very different values.", "The cut breaks 15.8 Rb–O (2.99 to 3.41 Å) and 2.6 Si–O (1.60 to 1.65 Å) bonds per nm², for the two new faces together.", "The slab's two sides differ, so its energy and stress are their means, and any pair of numbers is in the order of the terminations.", "The slab is bare and stoichiometric. A learned potential (PET-OMat) chose its cut.", "The remaining notes are on the crystal's structure and ground state.", "The gap in r²SCAN is typically 20 to 30% too narrow, by our tests."], "caution": "Some of these results are doubtful; see the notes after them.", "structure": {"cell": {"a": 8.122, "b": 16.454, "c": 9.348}, "sites": [["Rb", "2a", 0, 0, 0.0034], ["Rb", "2b", 0.5, 0, 0], ["Rb", "4d", 0, 0.121, 0.6343], ["Rb", "4e", 0.5, 0.1195, 0.6353], ["Si", "4c", 0.2001, 0, 0.3566], ["Si", "8f", 0.1898, 0.204, 0.9429], ["Si", "8f", 0.3117, 0.1697, 0.238], ["O", "2a", 0, 0, 0.3388], ["O", "4c", 0.2589, 0, 0.5161], ["O", "4d", 0, 0.2304, 0.9049], ["O", "4e", 0.5, 0.1743, 0.1809], ["O", "8f", 0.1993, 0.2138, 0.119], ["O", "8f", 0.2434, 0.1196, 0.8805], ["O", "8f", 0.2625, 0.0758, 0.2554], ["O", "8f", 0.2981, 0.2165, 0.3891]], "relaxed_in": "r²SCAN", "starting_structure": "a calculated one from the Materials Project", "slab": {"atoms": 117, "thickness_A": 24.7, "surface_cell": {"a": 8.12, "b": 9.35, "gamma": 90.0}}}, "values": {"mean_surface_energy_J_per_m2": null, "ionisation_energy_eV": null, "electron_affinity_eV": null}, "ground_state": {"method": "r²SCAN", "program": "dft", "energy_above_hull_meV_per_atom": 7, "magnetic_order": "none"}, "notes_on_the_results": {"notes": ["As cut, the slab has an electric field inside, from a polar cut or from charge that passes between its sides, and it wasn't relaxed. Another termination of this face needn't have one. Such a field tilts a slab's levels, and makes its energy depend on its thickness. So its figures are unreliable, and none is given as a value.", "The remaining notes are on the crystal's structure and ground state.", "Another structure of this formula, a measured one (COD 1528018) in space group Amm2 too but with its atoms arranged differently, lies 6 meV per atom below the crystal."], "on_the_method": {"known_error": "None applies, since it gives no value."}}, "run_times": {"this_property": ["The learned potential PET-OMat, first guess at the structure, which DFT may not use (39 atoms): 10 s on 4 vCPUs (AMD EPYC).", "The learned potential PET-OMat, screening and relaxations of candidate slabs, 6 runs: from 2.7 min (at most 128 atoms, 1 face) to 34 min (at most 128 atoms, 12 faces) on 16 vCPUs, summing to 66 min.", "r²SCAN single point, 21 runs: from 35 s (78 atoms, 9 k-points, cell with vacuum) to 6.8 min (117 atoms, 30 k-points, cell with vacuum) on 16 vCPUs, summing to 57 min.", "r²SCAN single point, 5 runs (39 atoms): from 24 s (3×3×3 k-mesh) to 55 s (30 k-points) on 4 vCPUs (AMD EPYC), summing to 3.0 min.", "r²SCAN relaxation in a fixed cell (78 atoms, 4 k-points, cell with vacuum, 28 steps): 1.9 min on 16 vCPUs (AMD EPYC).", "r²SCAN single point with band energies, 2 runs (39 atoms, bands at 1 k-point): 15 s (8 k-points) and 28 s (3×3×3 k-mesh) on 4 vCPUs (AMD EPYC).", "HSE06 single point (39 atoms, 8 k-points): 20 s on 16 vCPUs (AMD EPYC).", "Together these used 34 vCPU-hours.", "These runs were for 10 cuts of its faces together."]}}